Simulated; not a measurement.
{"formula": "Rh4AuGa3", "space_group": "P4/mmm", "property": "relaxed structure and formation energy", "method": {"name": "r²SCAN", "program": "dft", "known_error": "On alloys and other crystals with few anions or none in our tests, it missed measured formation enthalpies by 0.05 eV per atom and volumes by 1.5% on average. Its competing phases and elements may have used any of our builds. Put on one zero, their energies agreed within 0.13 meV per atom in nine of ten, but about one magnetic run in fifty ended in another state."}, "notes": ["A learned potential took the relaxation's first steps, and DFT finished it. No distortion of lower symmetry was looked for, except any that an order of spins or orbitals brings, so the crystal may be unstable against one.", "The values with spin–orbit coupling rest on a further run, with no atom moved. All the others leave it out.", "The hull is built from a list of measured and predicted phases of these elements, in the same method. Most of those were relaxed by a learned potential and then loosely by DFT, which in a few left the potential's cell as it was.", "In our tests the cohesive energies of 22 transition metals missed by 0.4 eV per atom on average, and a compound carries its elements' errors in proportion.", "The states at the Fermi level are averaged over about 0.1 eV.", "A label such as Ga1 counts that element's sites, in the structure's order.", "The formation energy is relative to fcc Rh, fcc Au and α-Ga.", "Our list of phases has no other structure of this formula, so none was compared."], "structure": {"cell": {"a": 4.244, "c": 6.288}, "sites": [["Rh", "4i", 0, 0.5, 0.2677], ["Au", "1a", 0, 0, 0], ["Ga", "1b", 0, 0, 0.5], ["Ga", "1c", 0.5, 0.5, 0], ["Ga", "1d", 0.5, 0.5, 0.5]], "relaxed_in": "r²SCAN", "before_relaxation": {"source": "a calculated one from the Alexandria database", "space_group": "P4/mmm", "cell": {"a": 4.287, "c": 6.371}, "sites": [["Rh", "4i", 0, 0.5, 0.2681], ["Au", "1a", 0, 0, 0], ["Ga", "1b", 0, 0, 0.5], ["Ga", "1c", 0.5, 0.5, 0], ["Ga", "1d", 0.5, 0.5, 0.5]]}}, "values": {"formation_energy_eV_per_atom": -0.504, "energy_above_hull_meV_per_atom": 50, "cohesive_energy_eV_per_atom": 4.72, "band_gap_eV": 0.0, "states_at_fermi_level_per_eV_per_atom": 0.42, "unenhanced_sommerfeld_coefficient_mJ_per_K2_per_mol_of_atoms": 0.99, "density_g_per_cm3": 11.99, "volume_Å3_per_atom": 14.16, "magnetic_order": "none", "formation_energy_with_spin_orbit_eV_per_atom": -0.507, "band_gap_with_spin_orbit_eV": 0.0, "states_at_fermi_level_with_spin_orbit_per_eV_per_atom": 0.44, "dimensions_of_bonding": 3, "is_polar": false, "nearest_neighbours_Å": {"Rh–Ga": 2.58, "Rh–Au": 2.71}, "neighbours": {"Rh": "6 Ga (4 at 2.58 and 2 at 2.71 Å), 2 Au at 2.71 Å and 5 Rh (1 at 2.92 and 4 at 3.00 Å)", "Au": "8 Rh at 2.71 Å and 4 Ga at 3.00 Å", "Ga1": "8 Rh at 2.58 Å and 4 Ga at 3.00 Å", "Ga2": "8 Rh at 2.71 Å and 4 Au at 3.00 Å", "Ga3": "8 Rh at 2.58 Å and 4 Ga at 3.00 Å"}, "lowest_mixture_of_other_formulas": [{"formula": "Rh5AuGa4", "space_group": "P4/mmm", "share_of_atoms": 0.938, "formation_energy_eV_per_atom": -0.591, "structure_is_from": "OQMD"}, {"formula": "Au", "share_of_atoms": 0.031}, {"formula": "Rh", "share_of_atoms": 0.031}], "energy_above_that_mixture_meV_per_atom": 50}, "notes_on_the_results": {"notes": ["No lower state came from starting with parallel spins."]}, "run_times": {"relaxation_and_ground_state": ["The learned potential PET-MAD, first guess at the structure, which DFT may not use (8 atoms): 10 s on 4 vCPUs (AMD EPYC).", "r²SCAN single point, 5 runs (8 atoms): from 7 s (294 k-points, light settings) to 14 s (768 k-points) on 4 vCPUs (AMD EPYC), summing to 54 s.", "r²SCAN relaxation (8 atoms, 384 k-points, 5 steps): 17 s on 4 vCPUs (AMD EPYC).", "r²SCAN single point with band energies (8 atoms, 392 k-points, bands at 186 k-points): 15 s on 4 vCPUs (AMD EPYC).", "r²SCAN single point with density of states (8 atoms, 245 k-points, 1,960-point k-mesh for the density of states): 14 s on 4 vCPUs (AMD EPYC).", "r²SCAN+SOC single point with density of states (8 atoms, 245 k-points, 1,960-point k-mesh for the density of states): 27 s on 16 vCPUs (AMD EPYC).", "Together these used 15 vCPU-minutes."]}}